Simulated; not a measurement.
{"formula": "C14H14N2O5", "space_group": "P-1", "property": "electric field gradients and quadrupole couplings", "method": {"name": "r²SCAN+rVV10", "program": "dft", "known_error": "In our tests on 74 crystals, 83 quadrupole couplings of various elements lay typically 10% from the measured ones, and within 25% four times in five, though small ones can be far off."}, "notes": ["The gradients are for atoms at rest. Vzz is the tensor's principal value of largest size. A coupling is the size of eQVzz/h, for the isotope's tabulated quadrupole moment Q (Stone, IAEA, INDC(NDS)-0833, 2021). A site's number counts its element's sites in the structure's order.", "Our tests had no ²H, and no ¹⁴N in a molecule. Where water or a CH₃, NH₃ or NH₄ group turns, a measured coupling is an average, and can be far smaller.", "The remaining notes are on the crystal's structure and ground state.", "In a crystal of molecules, the gap in r²SCAN+rVV10 was typically 35 to 45% narrower than by G₀W₀ in our tests."], "caution": "Some of these results are doubtful; see the notes after them.", "values": {"sites": {"C1": {"Vzz_1e21_V_per_m2": -2.82, "asymmetry": 0.61}, "C2": {"Vzz_1e21_V_per_m2": -3.31, "asymmetry": 0.02}, "C3": {"Vzz_1e21_V_per_m2": 2.37, "asymmetry": 0.48}, "C4": {"Vzz_1e21_V_per_m2": 3.66, "asymmetry": 0.27}, "C5": {"Vzz_1e21_V_per_m2": 2.94, "asymmetry": 0.09}, "C6": {"Vzz_1e21_V_per_m2": 3.17, "asymmetry": 0.62}, "C7": {"Vzz_1e21_V_per_m2": 4.19, "asymmetry": 0.09}, "C8": {"Vzz_1e21_V_per_m2": 2.15, "asymmetry": 0.13}, "C9": {"Vzz_1e21_V_per_m2": 1.93, "asymmetry": 0.38}, "C10": {"Vzz_1e21_V_per_m2": 4.59, "asymmetry": 0.06}, "C11": {"Vzz_1e21_V_per_m2": 3.14, "asymmetry": 0.57}, "C12": {"Vzz_1e21_V_per_m2": 3.63, "asymmetry": 0.89}, "C13": {"Vzz_1e21_V_per_m2": 1.36, "asymmetry": 0.95}, "C14": {"Vzz_1e21_V_per_m2": 2.91, "asymmetry": 0.1}, "H1": {"Vzz_1e21_V_per_m2": 2.14, "asymmetry": 0.19, "isotope": "2H", "quadrupole_coupling_size_MHz": 0.148, "highest_NQR_line_MHz": 0.118}, "H2": {"Vzz_1e21_V_per_m2": 2.7, "asymmetry": 0.09, "isotope": "2H", "quadrupole_coupling_size_MHz": 0.187, "highest_NQR_line_MHz": 0.144}, "H3": {"Vzz_1e21_V_per_m2": 3.27, "asymmetry": 0.15, "isotope": "2H", "quadrupole_coupling_size_MHz": 0.226, "highest_NQR_line_MHz": 0.178}, "H4": {"Vzz_1e21_V_per_m2": 2.81, "asymmetry": 0.06, "isotope": "2H", "quadrupole_coupling_size_MHz": 0.194, "highest_NQR_line_MHz": 0.148}, "H5": {"Vzz_1e21_V_per_m2": 2.92, "asymmetry": 0.07, "isotope": "2H", "quadrupole_coupling_size_MHz": 0.202, "highest_NQR_line_MHz": 0.155}, "H6": {"Vzz_1e21_V_per_m2": 2.9, "asymmetry": 0.06, "isotope": "2H", "quadrupole_coupling_size_MHz": 0.201, "highest_NQR_line_MHz": 0.153}, "H7": {"Vzz_1e21_V_per_m2": 2.82, "asymmetry": 0.09, "isotope": "2H", "quadrupole_coupling_size_MHz": 0.195, "highest_NQR_line_MHz": 0.151}, "H8": {"Vzz_1e21_V_per_m2": 2.63, "asymmetry": 0.08, "isotope": "2H", "quadrupole_coupling_size_MHz": 0.182, "highest_NQR_line_MHz": 0.14}, "H9": {"Vzz_1e21_V_per_m2": 2.36, "asymmetry": 0.16, "isotope": "2H", "quadrupole_coupling_size_MHz": 0.163, "highest_NQR_line_MHz": 0.129}, "H10": {"Vzz_1e21_V_per_m2": 2.73, "asymmetry": 0.03, "isotope": "2H", "quadrupole_coupling_size_MHz": 0.189, "highest_NQR_line_MHz": 0.143}, "H11": {"Vzz_1e21_V_per_m2": 3.12, "asymmetry": 0.18, "isotope": "2H", "quadrupole_coupling_size_MHz": 0.216, "highest_NQR_line_MHz": 0.171}, "H12": {"Vzz_1e21_V_per_m2": 2.93, "asymmetry": 0.06, "isotope": "2H", "quadrupole_coupling_size_MHz": 0.202, "highest_NQR_line_MHz": 0.155}, "H13": {"Vzz_1e21_V_per_m2": 2.84, "asymmetry": 0.09, "isotope": "2H", "quadrupole_coupling_size_MHz": 0.196, "highest_NQR_line_MHz": 0.151}, "H14": {"Vzz_1e21_V_per_m2": 2.79, "asymmetry": 0.08, "isotope": "2H", "quadrupole_coupling_size_MHz": 0.193, "highest_NQR_line_MHz": 0.148}, "O1": {"Vzz_1e21_V_per_m2": 12.8, "asymmetry": 0.17, "isotope": "17O", "quadrupole_coupling_size_MHz": 7.89, "highest_NQR_line_MHz": 2.35}, "O2": {"Vzz_1e21_V_per_m2": 14.4, "asymmetry": 0.51, "isotope": "17O", "quadrupole_coupling_size_MHz": 8.92, "highest_NQR_line_MHz": 2.56}, "O3": {"Vzz_1e21_V_per_m2": 17.5, "asymmetry": 0.74, "isotope": "17O", "quadrupole_coupling_size_MHz": 10.8, "highest_NQR_line_MHz": 2.99}, "O4": {"Vzz_1e21_V_per_m2": -14.5, "asymmetry": 0.4, "isotope": "17O", "quadrupole_coupling_size_MHz": 8.95, "highest_NQR_line_MHz": 2.61}, "O5": {"Vzz_1e21_V_per_m2": -12.2, "asymmetry": 0.55, "isotope": "17O", "quadrupole_coupling_size_MHz": 7.56, "highest_NQR_line_MHz": 2.15}, "N1": {"Vzz_1e21_V_per_m2": -6.13, "asymmetry": 0.32, "Vzz_axis": "at 83° to the line to its nearest atom, an H", "isotope": "14N", "quadrupole_coupling_size_MHz": 3.03, "highest_NQR_line_MHz": 2.52}, "N2": {"Vzz_1e21_V_per_m2": -8.62, "asymmetry": 0.26, "Vzz_axis": "at 59° to its shortest bond (to C)", "isotope": "14N", "quadrupole_coupling_size_MHz": 4.26, "highest_NQR_line_MHz": 3.47}}}, "structure": {"cell": {"a": 4.748, "b": 7.853, "c": 17.495, "alpha": 80.12, "beta": 86.32, "gamma": 77.35}, "sites": [["C", "2i", 0.0012, 0.2283, 0.1738], ["C", "2i", 0.0097, 0.102, 0.2422], ["C", "2i", 0.0242, 0.3231, 0.4366], ["C", "2i", 0.0416, 0.7778, 0.4866], ["C", "2i", 0.0993, 0.4325, 0.6659], ["C", "2i", 0.1493, 0.4978, 0.2939], ["C", "2i", 0.1658, 0.5223, 0.5941], ["C", "2i", 0.2186, 0.2044, 0.1176], ["C", "2i", 0.2332, 0.9527, 0.2517], ["C", "2i", 0.2565, 0.5072, 0.8994], ["C", "2i", 0.2691, 0.2641, 0.3923], ["C", "2i", 0.3212, 0.9672, 0.93], ["C", "2i", 0.4437, 0.054, 0.1281], ["C", "2i", 0.4474, 0.9282, 0.1949], ["H", "2i", 0.0436, 0.8838, 0.0453], ["H", "2i", 0.0722, 0.4429, 0.9092], ["H", "2i", 0.1488, 0.0499, 0.6051], ["H", "2i", 0.2069, 0.5636, 0.2371], ["H", "2i", 0.2191, 0.2995, 0.065], ["H", "2i", 0.2381, 0.309, 0.6903], ["H", "2i", 0.237, 0.8589, 0.3052], ["H", "2i", 0.2787, 0.5715, 0.9488], ["H", "2i", 0.3559, 0.772, 0.7104], ["H", "2i", 0.3601, 0.4721, 0.5617], ["H", "2i", 0.3857, 0.1442, 0.5398], ["H", "2i", 0.3777, 0.1871, 0.7984], ["H", "2i", 0.4206, 0.1427, 0.4133], ["H", "2i", 0.4506, 0.4076, 0.8917], ["O", "2i", 0.121, 0.1123, 0.9144], ["O", "2i", 0.1896, 0.8778, 0.7008], ["O", "2i", 0.2275, 0.6325, 0.8295], ["O", "2i", 0.2941, 0.7663, 0.4615], ["O", "2i", 0.3101, 0.8553, 0.989], ["N", "2i", 0.1843, 0.1196, 0.5521], ["N", "2i", 0.3303, 0.3477, 0.3224]], "relaxed_in": "r²SCAN+rVV10", "starting_structure": "a measured one from the Crystallography Open Database"}, "ground_state": {"method": "r²SCAN+rVV10", "program": "dft", "energy_above_hull_meV_per_atom": 197, "magnetic_order": "none"}, "notes_on_the_results": {"notes": ["By Löwdin's projections, N1's p orbital along the axis of Vzz holds 1.62 electrons, and the two across it 1.30 each on average; N2's p orbital along the axis of Vzz holds 1.56 electrons, and the two across it 1.16 each on average. These counts move charge from anions to cations, so they compare only between sites with like neighbours, and to about 0.03 electron. In our tests such counts followed large changes of a gradient, but not always those of about 10%.", "Where the asymmetry is near 1, Vzz's sign and axis say little.", "The remaining notes are on the crystal's structure and ground state.", "Its volume ends 6% smaller than in the measured structure from which it began. The calculation leaves out thermal and zero-point expansion."]}, "run_times": {"this_property": ["r²SCAN+rVV10 single point with electric field gradients (70 atoms, 64 k-points): 41 s on 16 vCPUs (Intel Xeon).", "r²SCAN+rVV10 single point (70 atoms, 64 k-points): 89 s on 16 vCPUs (Intel Xeon).", "Together these used 35 vCPU-minutes."]}}